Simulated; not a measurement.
{"formula": "HoN", "space_group": "Fm-3m", "property": "a calculation that gave no result", "of": "the gap in a hybrid that is tuned to an exact condition in this crystal", "method": {"name": "an optimally tuned hybrid, starting from the crystal as relaxed in r²SCAN", "program": "Our DFT code; Quantum ESPRESSO 7.5 and the patched development version 8.0dev_s227 for the tuning; Wannier90 4.0.3", "in_general": "It is a PBE-based variant of Wing et al.'s hybrid (arXiv:2012.03278). Exact exchange has a share 1/ε∞ at long range. At short range it is tuned until removing an electron from a valence Wannier function costs its level's depth. Elements beyond Ni bring spin–orbit coupling. On 16 simple solids' measured cells, ours missed measured gaps by 0.13 eV on average, 0.4 at worst, allowing for omitted zero-point motion. Quantum ESPRESSO gives the energies, Wannier90 the function, pydefect the images' term and our DFT code the bands. Our own scripts find the share and the function's level and spread, and take spin–orbit coupling and off-mesh edges from a simpler hybrid.", "caveats": ["Our PAW files hold the 4f electrons of Ho in the core, as those of a trivalent ion, so its 4f moments and levels are left out unless a method treats that shell by name."]}, "notes": ["Its times may leave out other runs that it had begun."], "structure": {"cell": {"a": 4.85}, "sites": [["Ho", "4a", 0, 0, 0], ["N", "4b", 0.5, 0.5, 0.5]], "relaxed_in": "r²SCAN", "starting_structure": "a measured one from the Crystallography Open Database"}, "notes_on_the_results": {"notes": ["The electrons did not reach self-consistency in the tuning's supercell."]}, "run_times": {"this_calculation": ["Quantum ESPRESSO and Wannier90, range-separated hybrid ΔSCF removal energy of a Wannier function, from a neutral and a charged supercell, 2 runs (32 atoms, 1 k-point, reduced cutoffs): 4.7 to 6.6 min each on 16 vCPUs (Intel Xeon).", "pydefect, image-charge correction: 2 s on 4 vCPUs (AMD EPYC).", "Quantum ESPRESSO and Wannier90, range-separated hybrid ΔSCF removal energy of a Wannier function, from a neutral and a charged supercell, with its SCF unconverged (reduced cutoffs): 4.8 min on 16 vCPUs (Intel Xeon).", "Quantum ESPRESSO, PBEsol ground state, unfinished (2 atoms): 6 s on 16 vCPUs (Intel Xeon)."]}}